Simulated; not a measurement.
{"step": "Ru(CH3)Cp(CO)2* → RuCp(CO)2* + CH3*", "abbreviations": {"Cp": "cyclopentadienyl, C5H5"}, "face": "Ru(0001)", "about": "Part of a network of reactions for the thermal atomic layer deposition of Ru on itself. The slab was cut from the crystal at rev-vdW-DF2's lattice (a = 2.711, c = 4.276 Å), and is 6.4 Å thick, with its lowest 50% of atoms held. In rev-vdW-DF2's tests of this slab with Cl, CO and an adatom, a finer k-mesh than the energies' moved an energy of adsorption by up to 0.01 eV (0.5%), a wider cell (where the site was the same) by 0.01 eV (0.6%), and more held layers by 0.07 eV (3.3%), where the percentages are of those energies' mean size.", "method": "Plane-wave PAW DFT in our DFT code. rev-vdW-DF2 made the structures and vibrations, from starts that learned potentials proposed, and r²SCAN+rVV10, optB88-vdW and RPBE are single points on those structures. optB88-vdW is close kin to rev-vdW-DF2, so their agreement shows little, and RPBE has no dispersion, so it binds large fragments too weakly. A star marks what is adsorbed. Each fragment is alone in its cell on a clean face, where a film that grows is crowded and rough. Energies are electronic, with no zero-point energy unless they say so. The slab is Ru100, with its lowest 50 atoms held, in a cell of 1.59 nm² by 25 Å, with a dipole correction. Its k-mesh is 2×2 shifted for structures and 3×3 shifted for energies, which are extrapolated from a Gaussian smearing of 0.2 eV. Each energy had a search for lower electronic states. rev-vdW-DF2's also tested for a magnet, and the other methods have spin only where it found one. Wavenumbers are with the slab held still, so by the reduced mass the stretch of a bond to one of its atoms is too low, by up to about half where that atom is much the lighter. Reactants and products are each at their lowest found, and apart, from runs that aren't among those timed here. For a metal complex that any cycle doses, a whole silane, H2, O2, O3 and N2O, that is only among the forms in which it lands from the gas. Free molecules and solids were relaxed in rev-vdW-DF2 too, in cells and meshes of their own, and each method has one cutoff for them and the slab. Atoms count as bonded within 1.22 times the sum of their covalent radii plus 0.1 Å, and hollows of different stacking aren't told apart.", "search": "The learned potential PET-MAD began 18 scans and 40 guesses with the bonds half made, and refined the lowest, which it also tried at 24 other places. Another learned potential climbed from 32 copies of the lowest tops. DFT tried 4 of the lowest paths, and a lower one may exist. Moves between sites and conformers are taken to be faster than the step. One calculator jumped between all these structures, which is the likely cause of any warning on its trajectory's energy.", "known_errors": ["Against 15 barriers of small molecules on Ru, Rh, Ir and NiAl, derived from measurements (three are those of functionals that match molecular beams, one of them RPBE), the mean absolute error was 0.41 eV (46% of the mean size) in rev-vdW-DF2, 0.50 (55%) in r²SCAN+rVV10, 0.35 (39%) in optB88-vdW and 0.16 (18%) in RPBE. On average rev-vdW-DF2 put the 7 from the gas 0.56 eV (77%) too low, the 5 splittings on the surface 0.29 eV (31%) too low and the 3 recombinations 0.28 eV (22%) too high. In rev-vdW-DF2, 29 differences between them of over 0.2 eV (0.87 on average) were 58% off, and 86% had the right sign. So rev-vdW-DF2 missed our pass mark (0.2 eV and 25%, with differences under 50% off and 85% right in sign). RPBE met it. Trends between faces are barely tested. No measured case had a halogen, a precursor or a large ligand, or was on Mo or a silicide.", "In all 26 whole reactions that were checked against tabulated enthalpies (of metal halides, carbonyls and RuO₄), all four methods put the way from the gaseous precursor to the film too far uphill, by a mean 1.6 to 1.9 eV a molecule (47% to 57% of the mean size). Their spread doesn't show this error, and how it's shared among the steps is unknown.", "A random 162 steps were searched again on PET-MAD alone, about three times as hard and from another seed. In rev-vdW-DF2 its top was over 0.1 eV lower (about 14% of a typical barrier) in 24, and that much higher in 11. Only 10 of the lower ones were converged saddles that lead to the products, and those were at most 0.5 eV lower.", "As a test of the program alone, VASP made r²SCAN+rVV10 single points on the same structures for 1099 steps of smaller fragments without spin. Its barriers differed from our DFT code's by a mean 0.004 eV (0.6% of their mean size), and by at most 0.03."], "outcome": "The top is a saddle that was converged on DFT's forces, with a negative curvature along its mode. DFT relaxations from its two sides gave the structures before and after it. Those could stop at 0.05 eV/Å, so either may be a shelf and no true minimum.", "top_above_the_reactants_eV": {"rev-vdW-DF2": 0.43, "r²SCAN+rVV10": 0.42, "optB88-vdW": 0.44, "RPBE": 0.43, "range": "0.02 eV, 5% of their mean size (0.02 eV without RPBE)"}, "top_above_the_free_molecule_eV": {"rev-vdW-DF2": -2.4, "r²SCAN+rVV10": -2.91, "optB88-vdW": -2.2, "RPBE": 0.02, "range": "2.93 eV, 156% of their mean size (0.71 eV without RPBE)", "signs": "too near zero to tell"}, "reaction_energy_eV": {"rev-vdW-DF2": -1.25, "r²SCAN+rVV10": -1.36, "optB88-vdW": -1.12, "RPBE": -1.28, "range": "0.24 eV, 19% of their mean size (0.24 eV without RPBE)", "signs": "agree"}, "rates": {"about": "By transition-state theory, at kT/h over the highest in free energy of the top and the two sides, with no tunnelling, diffusion or count of equivalent paths. Where two fragments meet, a constant is per site, and is to be multiplied by both coverages. The adsorbate's atoms vibrate harmonically on a rigid slab, with imaginary modes and those under 50 cm⁻¹ raised to that, which understates the entropy of what is loosely bound.", "°C": [200, 300, 400], "forward": {"rev-vdW-DF2_zero_point_change_to_the_top_eV": -0.1, "rev-vdW-DF2_prefactor_over_the_top_at_300_°C_per_s": "6.2e+12", "log10_rate_constant_per_s": {"rev-vdW-DF2": [9.2, 9.9, 10.4], "r²SCAN+rVV10": [9.3, 9.9, 10.4], "optB88-vdW": [9.1, 9.8, 10.3], "RPBE": [9.2, 9.9, 10.3], "range": [0.2, 0.1, 0.1], "range_without_RPBE": [0.2, 0.1, 0.1]}}, "backward": {"rev-vdW-DF2_zero_point_change_to_the_top_eV": -0.01, "rev-vdW-DF2_prefactor_over_the_top_at_300_°C_per_s": "8.1e+12", "log10_rate_constant_per_s": {"rev-vdW-DF2": [-4.9, -1.7, 0.4], "r²SCAN+rVV10": [-6.0, -2.7, -0.3], "optB88-vdW": [-3.6, -0.7, 1.3], "RPBE": [-5.2, -2.1, 0.2], "range": [2.4, 2.0, 1.6], "range_without_RPBE": [2.4, 2.0, 1.6]}}, "from_the_gas": {"about": "Of an ideal gas that is trapped at every collision, and then either leaves or takes this step, on 15 sites a nm².", "collisions_per_site_and_s_at_10_Pa": [5200.0, 4800.0, 4400.0], "log10_chance_per_collision": {"rev-vdW-DF2": [0.0, 0.0, 0.0], "r²SCAN+rVV10": [0.0, 0.0, 0.0], "optB88-vdW": [0.0, 0.0, 0.0], "RPBE": [-5.6, -5.7, -5.7], "range": [5.6, 5.7, 5.7], "range_without_RPBE": [0.0, 0.0, 0.0]}}}, "in_rev-vdW-DF2": {"apart": {"Ru(CH3)Cp(CO)2*": "Ru to 3 Ru; C to 3 Ru (×2); O to 1 Ru (×2)", "RuCp(CO)2*": "Ru to 3 Ru; C to 3 Ru (×2); O to 1 Ru (×2)", "CH3*": "C to 3 Ru"}, "along_the_path": {"before": {"eV_against_the_top_on_the_structures_mesh": -0.29, "parting_Ru1–C2_Å": 2.19, "bonded": "Ru to 3 Ru; C to 1 Ru; C to 3 Ru; O to 1 Ru"}, "top": {"eV_against_the_top_on_the_structures_mesh": 0.0, "parting_Ru1–C2_Å": 2.47, "bonded": "Ru to 3 Ru; C to 1 Ru (×2); C to 3 Ru; O to 1 Ru"}, "after": {"eV_against_the_top_on_the_structures_mesh": -1.48, "parting_Ru1–C2_Å": 4.54, "bonded": "Ru to 3 Ru; C to 3 Ru; C to 1 Ru (×2)"}}, "at_the_top": {"bonds_to_the_slab_Å": {"Ru1–Ru(s)": [2.67, 2.84, 2.87], "C2–Ru(s)": [2.25], "C16–Ru(s)": [1.94], "C18–Ru(s)": [2.07, 2.1, 2.18], "O19–Ru(s)": [2.17]}, "own_bonds_Å": {"Ru1–C2": 2.47, "C2–H4": 1.17, "Ru1–C6": 2.23, "Ru1–C8": 2.24, "C6–C8": 1.43, "Ru1–C10": 2.23, "C8–C10": 1.44, "Ru1–C12": 2.23, "C10–C12": 1.43, "Ru1–C14": 2.22, "C6–C14": 1.43, "C12–C14": 1.43, "Ru1–C16": 2.09, "C16–O17": 1.22, "Ru1–C18": 2.13, "C18–O19": 1.27}, "bader_charge_e": -0.87, "bader_charges_e": {"Ru1": 0.65, "C2": -0.31, "C6": -0.08, "C8": -0.09, "C10": -0.08, "C12": -0.08, "C14": -0.09, "C16": 0.59, "O17": -1.12, "C18": 0.29, "O19": -1.05}, "work_function_eV": {"clean": 5.29, "with_it": 4.39}, "d_band_centre_of_the_bonded_atoms_when_clean_eV": -1.46, "largest_move_of_a_slab_atom_Å": 0.25, "wavenumbers_cm-1": "356i 47 50 70 79 112 133 142 148 175 219 272 309 318 331 338 351 357 358 398 433 479 509 543 568 570 682 804 808 813 832 851 908 921 990 993 1043 1044 1097 1103 1242 1257 1307 1339 1343 1378 1399 1406 1565 2170 2958 3035 3121 3137 3143 3148 3155", "structure_Å": "Ru1 0.00 0.00 2.39; C2 -0.60 -2.39 2.29; H3 -1.67 -2.36 2.56; H4 -0.42 -3.42 1.78; H5 0.03 -2.53 3.18; C6 -0.70 1.38 4.00; H7 -1.65 1.91 3.94; C8 0.55 1.86 3.50; H9 0.73 2.82 3.03; C10 1.53 0.85 3.76; H11 2.58 0.89 3.47; C12 0.89 -0.25 4.42; H13 1.38 -1.17 4.73; C14 -0.50 0.08 4.56; H15 -1.27 -0.55 5.01; C16 -1.98 0.23 1.79; O17 -3.08 0.25 2.32; C18 1.62 -1.01 1.45; O19 2.54 -1.58 2.11; Ru(s) 0.15 -1.89 0.24; Ru(s) -1.17 0.49 0.05; Ru(s) 1.55 0.54 0.07; Ru(s) 2.98 -1.91 0.01"}}, "notes": ["Whatever has over nine atoms other than H is in a wider cell than the rest. Each energy is taken against its own cell's clean slab."], "doubts": ["Some of these results are doubtful; see the notes after them."], "notes_on_the_results": {"doubts": ["On PET-MAD the molecule broke as it landed in 16 of 112 tries, so it probably also has a faster way to split than this one."]}, "run_times": ["a search for a fragment's poses with the learned potential PET-MAD (119 atoms): 1,992 s on 16 vCPUs (Intel Xeon).", "a search for a step's saddles with the learned potential PET-MAD (119 atoms): 2,286 s on 16 vCPUs (AMD EPYC).", "rev-vdW-DF2 search for a saddle and its ends in our DFT code, with the learned potential PET-MAD choosing the steps, 2 runs (119 atoms): 1,107 to 2,920 s each on 16 vCPUs (Intel Xeon).", "rev-vdW-DF2 relaxation of a slab in our DFT code (100 atoms): 82 s on 16 vCPUs (AMD EPYC).", "rev-vdW-DF2 single point on a slab in our DFT code, with a search for lower electronic states, 3 runs (100 to 119 atoms): 47 to 873 s each on 16 vCPUs (AMD EPYC).", "r²SCAN+rVV10 single point on a slab in our DFT code, with a search for lower electronic states, 2 runs (100 to 119 atoms): 266 to 359 s each on 16 vCPUs (AMD EPYC).", "optB88-vdW single point on a slab in our DFT code, with a search for lower electronic states, 2 runs (100 to 119 atoms): 78 to 138 s each on 16 vCPUs (AMD EPYC).", "RPBE single point on a slab in our DFT code, with a search for lower electronic states, 2 runs (100 to 119 atoms): 54 to 99 s each on 16 vCPUs (AMD EPYC).", "searches for saddles and their ends with a learned potential, and not DFT (119 atoms): 38 s on one shared H100.", "rev-vdW-DF2 force constants of an adsorbate by finite differences in our DFT code, 4 runs (119 atoms): 913 to 1,439 s each on 16 vCPUs (AMD EPYC, Intel Xeon)."]}